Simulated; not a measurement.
{"formula": "CoMn2O6", "space_group": "C2/m", "property": "band gap", "method": {"name": "HSE06, without phonons or spin–orbit coupling", "program": "dft", "known_error": "In our tests on 44 magnetic insulators of 3d metals, HSE06 missed the measured gap, mostly an edge of absorption, by 0.7 eV on average, and was usually too wide."}, "notes": ["The least direct gap is taken within one spin.", "HSE06's band edges were sought on its k-mesh, at points where the ground state's bands lie at or near their edges, and where its own levels pointed to a narrower gap. So a place that symmetry doesn't fix is usually taken from those bands, and is only rough.", "Coordinates of k are in the reciprocal axes of the conventional cell.", "The remaining notes are on the crystal's structure and ground state.", "r²SCAN+U+rVV10 can choose the wrong magnetic order, or give one to a crystal that really has none."], "structure": {"cell": {"a": 10.08, "b": 2.85, "c": 6.614, "beta": 102.86}, "sites": [["Co", "2a", 0, 0, 0], ["Mn", "4i", 0.3341, 0, 0.6686], ["O", "4i", 0.0381, 0, 0.2905], ["O", "4i", 0.294, 0, 0.3728], ["O", "4i", 0.3746, 0, 0.9621]], "relaxed_in": "r²SCAN+U+rVV10 (U = 2.3 eV on Co and 1.7 eV on Mn)", "starting_structure": "a calculated one from the Alexandria database"}, "values": {"band_gap_eV": 2.48, "gap_type": "between opposite spins", "valence_top_at": "zone-boundary point k = (0, 0, 0.5)", "conduction_bottom_at": "near k = (0, 0.52, 0)", "least_direct_gap_eV": 2.8, "least_direct_gap_at": "near k = (0.83, 0.27, 0.03)", "sizes_of_the_largest_moments_within_atomic_spheres_μB": {"Mn": 2.68, "Co": 1.11}}, "ground_state": {"method": "r²SCAN+U+rVV10", "program": "dft", "energy_above_hull_meV_per_atom": 122, "band_gap_eV": 1.41, "magnetic_order": "ferromagnetic"}, "notes_on_the_results": {"notes": ["The valence top is in the majority spin, and the conduction bottom in the other."]}, "run_times": {"this_property": ["HSE06 single point with band energies (9 atoms, 80 k-points, bands at 6 k-points, spin-polarised): 25 s on 16 vCPUs (AMD EPYC)."]}}